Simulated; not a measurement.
{"formula": "Sr3In2As4", "space_group": "C2/c", "property": "refractive index and optical absorption", "method": {"name": "r²SCAN+rVV10 by independent particles, moved to HSE06's gap, without excitons, local fields, phonons or spin–orbit coupling", "program": "dft", "known_error": "In our tests on 54 crystals with direct gaps over 1.2 eV, it missed the refractive index measured below the gap by 3% on average, while Abbe numbers were about a quarter too high, and absorption near the edge was often only half the measured."}, "notes": ["The onsets share the error of HSE06's gap. In our tests on 150 semiconductors to which it gave 1 to 4 eV, HSE06 missed the measured gap by 0.3 eV on average, and was up to about 1 eV too narrow in ionic ones."], "caution": "Some of these results are doubtful; see the notes after them.", "values": {"refractive_index_at_long_wavelengths": 3.06, "electronic_permittivity": 9.38, "refractive_index_at_589_nm": 3.72, "refractive_index_at_589_nm_by_polarisation": {"at 33° from c": 3.53, "at 32° from a": 3.8, "along b": 3.81}, "birefringence_at_long_wavelengths": 0.182, "birefringence_at_589_nm": 0.286, "abbe_number": null, "onset_of_direct_absorption_at_1_per_μm_eV": 1.44, "onset_above_band_gap_eV": 0.21, "onset_of_direct_absorption_at_10_per_μm_eV": 2.34, "direct_absorption_at_589_nm_per_μm": 5.1, "efficiency_of_an_ideal_solar_cell_0.5_μm_thick_by_direct_absorption_percent": 26.8}, "structure": {"cell": {"a": 13.756, "b": 10.799, "c": 7.013, "beta": 91.74}, "sites": [["Sr", "4e", 0, 0.0987, 0.25], ["Sr", "8f", 0.1221, 0.3731, 0.968], ["In", "8f", 0.2028, 0.1239, 0.592], ["As", "8f", 0.1085, 0.3317, 0.4732], ["As", "8f", 0.1524, 0.0926, 0.9464]], "relaxed_in": "r²SCAN+rVV10", "starting_structure": "a guess, made by putting other elements into another crystal's structure, and relaxing or resizing it with learned potentials"}, "ground_state": {"method": "r²SCAN+rVV10", "program": "dft", "energy_above_hull_meV_per_atom": 22, "magnetic_order": "none"}, "notes_on_the_results": {"notes": ["Every transition is moved up by 0.19 eV, which makes the least direct gap 1.23 eV, as in HSE06. That is also its band gap.", "The transition across r²SCAN+rVV10's least direct gap, at Γ, is allowed: its Kane energy 2|p|²/m is 2.72 eV, as a mean over polarisations.", "Some polarisation reaches 1 per μm at 1.26 eV, and at 1.72 eV all of them do, a spread of 0.46 eV. The first polarisation lies at 28° from c and the last at 19° from a, 83° apart.", "Up to 8 eV, the mean ε₂, smoothed by 0.1 eV, has a peak of 14 at 3.9 eV.", "Light of 589 nm lies above the direct gap, so the index there is the real part of a complex one, which we haven't tested and which can change fast with the wavelength. The mean index rises by 0.5516 from 656 to 486 nm, for an Abbe number of 4.9, which doesn't count, since the crystal absorbs at or near those wavelengths.", "Sunlight (AM1.5G) offers 38.6 mA/cm² above the band gap of 1.23 eV, of which a film 500 nm thick on a mirror, with no reflection at its front, absorbs 31.4. With only the radiative loss of a perfect absorber with that gap, a film's efficiency would be 26.8%.", "The remaining notes are on the crystal's structure and ground state.", "The crystal lies 22 meV per atom above another structure of this formula, one built by analogy with a form of Sr₃In₂P₄, in space group Pnnm.", "At its size, the gap in r²SCAN+rVV10 is typically 20 to 40% too narrow, by our tests, and can be under half the real one."]}, "run_times": {"this_property": ["HSE06 single point with band energies (18 atoms, 36 k-points, bands at 3 k-points): 35 s on 32 vCPUs (AMD EPYC).", "r²SCAN+rVV10 single point with independent-particle optics (18 atoms, 30 k-points, 15-point k-mesh for the optics, 238 bands, k·p interpolation between the k-points): 1.9 min on 4 vCPUs (Intel Xeon).", "r²SCAN+rVV10 single point with independent-particle optics (18 atoms, 30 k-points, 1 k-point for the optics, 59 empty bands): 49 s on 4 vCPUs (Intel Xeon).", "Together these used 30 vCPU-minutes."]}}